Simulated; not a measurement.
{"formula": "La5AuZn2", "space_group": "I4/mcm", "property": "magnetic ground state among collinear orders", "method": {"name": "r²SCAN", "program": "dft", "known_error": "On metals with no moment on V to Ni or in an f shell in our tests, it told rightly whether a magnet has a net moment or is an antiferromagnet in 4 of 7, gave moments to 7 of 18 that have no magnetic order, and made weak magnets' moments several times too large. Its competing phases and elements may have used any of our builds. Put on one zero, their energies agreed within 0.13 meV per atom in nine of ten, but about one magnetic run in fifty ended in another state."}, "notes": ["The moments are spins alone, and a site's is that within a sphere whose radius is about 0.4 of its atom's shortest bond.", "A label such as La2 counts that element's sites, in the structure's order.", "The values leave out spin–orbit coupling."], "caution": "Some of these results are doubtful; see the notes after them.", "structure": {"cell": {"a": 7.642, "c": 16.189}, "sites": [["La", "4c", 0, 0, 0], ["La", "16l", 0.1724, 0.6724, 0.1514], ["Au", "4a", 0, 0, 0.25], ["Zn", "8h", 0.3844, 0.8844, 0]], "relaxed_in": "r²SCAN", "starting_structure": "a calculated one from the Alexandria database"}, "values": {"magnetic_order": "antiferromagnetic", "kind_of_order_is_decided_in_this_method": true, "net_moment_μB_per_formula_unit": 0.0, "site_moments_μB": {"La2": [0.07, -0.07]}, "list_of_orders": [{"order": "the ground state's order", "energy_meV_per_magnetic_atom": -5.3}, {"order": "parallel spins", "energy_meV_per_magnetic_atom": 0}]}, "ground_state": {"method": "r²SCAN", "program": "dft", "energy_above_hull_meV_per_atom": 42}, "notes_on_the_results": {"notes": ["By their coarse meshes of k-points, the list's energies can be several meV off.", "Spins are opposed in all of the La2–La2 pairs at 3.61 Å and in none at 3.73 Å. DFT often gives a metal weak moments that the real one lacks, so this one's may not be real.", "This is the lowest state found from seven collinear starts. The list's distances and energies, per magnetic atom, are from rougher runs with fewer k-points, on the structure relaxed from parallel spins. With the two compared states relaxed and with the full k-points, this state lies 6.4 meV per magnetic atom below parallel spins. The atoms that count as magnetic here are 4/5 of the La."]}}